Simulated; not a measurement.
{"formula": "Ba2Au4Sn3Bi", "space_group": "P-4m2", "property": "relaxed structure and formation energy", "method": {"name": "r²SCAN", "program": "dft", "known_error": "On alloys and other crystals with few anions or none in our tests, it missed measured formation enthalpies by 0.05 eV per atom and volumes by 1.5% on average. Its competing phases and elements may have used any of our builds. Put on one zero, their energies agreed within 0.13 meV per atom in nine of ten, but about one magnetic run in fifty ended in another state."}, "notes": ["A learned potential took the relaxation's first steps, and DFT finished it. No distortion of lower symmetry was looked for, except any that an order of spins or orbitals brings, so the crystal may be unstable against one.", "The values with spin–orbit coupling rest on a further run, with no atom moved. All the others leave it out.", "The hull is built from a list of measured and predicted phases of these elements, in the same method. Most of those were relaxed by a learned potential and then loosely by DFT, which in a few left the potential's cell as it was.", "In our tests the cohesive energies of 22 transition metals missed by 0.4 eV per atom on average, and a compound carries its elements' errors in proportion.", "Without spin–orbit coupling, which lowers free atoms of Tl, Pb, Bi and Po, the cohesive energy is too high.", "The states at the Fermi level are averaged over about 0.1 eV.", "A label such as Au1 counts that element's sites, in the structure's order.", "The formation energy is relative to bcc Ba, fcc Au, grey Sn and rhombohedral Bi.", "Our list of phases has no other structure of this formula, so none was compared.", "r²SCAN puts grey tin, the reference for Sn, about 0.1 eV per atom too far below white tin, the metal (against the real difference in Mehl et al., arXiv:2010.07168). So a metal's formation energy can be about 0.1 eV too high for each Sn atom, as our fit to measured intermetallics also finds, with a wide scatter. That changes its energy above the hull only where elemental Sn is a competing phase."], "structure": {"cell": {"a": 4.898, "c": 11.276}, "sites": [["Ba", "2g", 0, 0.5, 0.239], ["Au", "1a", 0, 0, 0], ["Au", "1b", 0.5, 0.5, 0], ["Au", "2g", 0, 0.5, 0.6386], ["Sn", "1c", 0.5, 0.5, 0.5], ["Sn", "2g", 0, 0.5, 0.8796], ["Bi", "1d", 0, 0, 0.5]], "relaxed_in": "r²SCAN", "before_relaxation": {"source": "a calculated one from the Alexandria database", "space_group": "P-4m2", "cell": {"a": 4.924, "c": 11.472}, "sites": [["Ba", "2g", 0, 0.5, 0.2381], ["Au", "1a", 0, 0, 0], ["Au", "1b", 0.5, 0.5, 0], ["Au", "2g", 0, 0.5, 0.6407], ["Sn", "1c", 0.5, 0.5, 0.5], ["Sn", "2g", 0, 0.5, 0.8797], ["Bi", "1d", 0, 0, 0.5]]}}, "values": {"formation_energy_eV_per_atom": -0.62, "energy_above_hull_meV_per_atom": 12, "cohesive_energy_eV_per_atom": 3.6, "band_gap_eV": 0.0, "states_at_fermi_level_per_eV_per_atom": 0.45, "unenhanced_sommerfeld_coefficient_mJ_per_K2_per_mol_of_atoms": 1.06, "density_g_per_cm3": 9.99, "volume_Å3_per_atom": 27.05, "magnetic_order": "none", "formation_energy_with_spin_orbit_eV_per_atom": -0.618, "band_gap_with_spin_orbit_eV": 0.0, "states_at_fermi_level_with_spin_orbit_per_eV_per_atom": 0.45, "dimensions_of_bonding": 3, "is_polar": false, "nearest_neighbours_Å": {"Au–Sn": 2.72, "Au–Bi": 2.91, "Ba–Au": 3.64}, "neighbours": {"Ba": "8 Au (4 at 3.64 and 4 at 3.73 Å), 6 Sn (4 at 3.71 and 2 at 3.83 Å) and 2 Bi at 3.83 Å [1 more Sn at 4.05 Å]", "Au1 and Au2": "4 Sn at 2.80 Å, 4 Au at 3.46 Å and 4 Ba at 3.64 Å", "Au3": "3 Sn (1 at 2.72 and 2 at 2.91 Å), 2 Bi at 2.91 Å and 4 Ba at 3.73 Å", "Sn1": "4 Au at 2.91 Å, 4 Bi at 3.46 Å and 4 Ba at 3.83 Å [distorted cuboctahedron]", "Sn2": "5 Au (1 at 2.72 and 4 at 2.80 Å) and 4 Ba at 3.71 Å [1 more Ba at 4.05 Å]", "Bi": "4 Au at 2.91 Å, 4 Sn at 3.46 Å and 4 Ba at 3.83 Å [distorted cuboctahedron]"}, "lowest_mixture_of_other_formulas": [{"formula": "BaAu2Sn2", "space_group": "P4/nmm", "share_of_atoms": 0.5, "formation_energy_eV_per_atom": -0.641}, {"formula": "BaAu2SnBi", "space_group": "P2_1/m", "share_of_atoms": 0.5, "formation_energy_eV_per_atom": -0.621, "structure_is_by_analogy": true}], "energy_above_that_mixture_meV_per_atom": 12}, "notes_on_the_results": {"notes": ["The relaxed crystal is itself among the listed phases, one from Alexandria.", "No lower state came from starting with parallel spins."]}, "run_times": {"relaxation_and_ground_state": ["The learned potential PET-MAD, first guess at the structure, which DFT may not use (10 atoms): 17 s on 4 vCPUs (AMD EPYC).", "r²SCAN single point, 5 runs (10 atoms): from 9 s (128 k-points, light settings) to 23 s (294 k-points) on 4 vCPUs (AMD EPYC), summing to 83 s.", "r²SCAN relaxation (10 atoms, 144 k-points, 4 steps): 11 s on 16 vCPUs (AMD EPYC).", "r²SCAN single point with band energies (10 atoms, 192 k-points, bands at 104 k-points): 17 s on 16 vCPUs (AMD EPYC).", "r²SCAN single point with density of states (10 atoms, 72 k-points, 576-point k-mesh for the density of states): 34 s on 4 vCPUs (AMD EPYC).", "r²SCAN+SOC single point with density of states (10 atoms, 72 k-points, 576-point k-mesh for the density of states): 31 s on 16 vCPUs (AMD EPYC).", "Together these used 25 vCPU-minutes."]}}